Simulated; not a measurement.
{"formula": "Ag2ZnGeS4", "space_group": "Pmn2_1", "property": "phonon spectrum", "method": {"name": "harmonic phonons by finite displacements in r²SCAN", "program": "The DFT code for the forces and phonopy 4.13 for the interpolation, with our own scripts for the force constants and sums", "known_error": "In our tests of r²SCAN on insulators without moments, the highest optical frequency at Γ, without any longitudinal shift, was typically 1.3% from the measured one (91 crystals) and the entropy at 298 K 1.2% (62), with nine in ten within about 6 and 4%, but one soft polar mode was 30% too low."}, "notes": ["The force constants are from frozen waves at 8 distinct wavevectors, on a superlattice that is at least 13 Å across.", "The LO–TO splitting is from Born charges and ε∞ found by perturbation theory with r²SCAN.", "The optical frequencies at Γ are without the shift of the longitudinal modes.", "The sums over the modes are given whether or not the crystal survives to each temperature, and leave out anharmonicity and thermal expansion.", "An instability between the calculated wavevectors could be missed, as could a weak one to a uniform strain.", "The Debye temperature is that of a Debye spectrum with the same mean frequency, and can lie far from the usual one, which rests on the sound waves.", "The dispersion's lines are in the reciprocal axes of the conventional cell, and run from Γ up to the wave that doubles the primitive cell. A point with * is interpolated, which is least sure for the lowest branches, and can make a real mode imaginary. At ζ = 0 the longitudinal modes have their shift for that direction.", "Wavevectors q are in the reciprocal axes of the conventional cell.", "The remaining notes are on the crystal's structure and ground state.", "r²SCAN puts Cu's and Ag's filled d levels too high, so such a compound's gap is typically 0.6 to 1.1 eV too narrow, and can close."], "caution": "The crystal's structure or ground state is in some doubt; see the notes after the results.", "structure": {"cell": {"a": 7.454, "b": 7.086, "c": 6.503}, "sites": [["Ag", "4b", 0.242, 0.1668, 0], ["Zn", "2a", 0, 0.3572, 0.4791], ["Ge", "2a", 0, 0.6607, 0.9846], ["S", "2a", 0, 0.3774, 0.8408], ["S", "2a", 0, 0.6516, 0.3269], ["S", "4b", 0.2446, 0.823, 0.8866]], "relaxed_in": "r²SCAN", "starting_structure": "a calculated one from the Alexandria database"}, "values": {"has_imaginary_modes": false, "highest_frequency_cm-1": 409, "optical_frequencies_at_gamma_cm-1": [32, 41, 47, 47, 48, 49, 57, 62, 64, 71, 72, 89, 96, 97, 110, 138, 151, 152, 152, 157, 170, 172, 192, 227, 229, 233, 240, 245, 260, 264, 268, 273, 275, 290, 293, 302, 305, 350, 355, 359, 359, 374, 379, 385, 392], "highest_longitudinal_frequency_at_gamma_cm-1": 408, "frequencies_at_zone_boundary_cm-1": {"q = (0, 1/2, 0)": [28, 29, 33, 38, 43, 44, 45, 47, 47, 62, 68, 72, 73, 77, 91, 94, 98, 104, 138, 140, 156, 157, 159, 164, 176, 193, 223, 231, 235, 244, 248, 253, 263, 267, 272, 274, 291, 294, 299, 310, 350, 355, 357, 359, 375, 380, 388, 409], "q = (0, 0, 1/2)": [32, 32, 39, 39, 45, 45, 47, 47, 58, 58, 59, 59, 68, 68, 94, 94, 113, 113, 150, 150, 154, 154, 155, 155, 184, 184, 228, 228, 244, 244, 251, 251, 269, 269, 281, 281, 290, 290, 297, 297, 354, 354, 358, 358, 380, 380, 398, 398], "q = (1/2, 1/2, 0)": [33, 33, 35, 35, 43, 43, 52, 52, 66, 66, 69, 69, 90, 90, 96, 96, 117, 117, 135, 135, 143, 143, 160, 160, 210, 210, 219, 219, 237, 237, 247, 247, 266, 266, 274, 274, 292, 292, 302, 302, 347, 347, 369, 369, 378, 378, 394, 394], "q = (0, 1/2, 1/2)": [35, 35, 40, 40, 45, 45, 48, 48, 59, 59, 65, 65, 70, 70, 92, 92, 118, 118, 147, 147, 151, 151, 161, 161, 184, 184, 234, 234, 241, 241, 244, 244, 268, 268, 282, 282, 289, 289, 298, 298, 354, 354, 357, 357, 381, 381, 396, 396], "q = (1/2, 0, 1/2)": [35, 35, 42, 42, 47, 47, 52, 52, 57, 57, 64, 64, 92, 92, 97, 97, 126, 126, 140, 140, 149, 149, 153, 153, 210, 210, 220, 220, 244, 244, 245, 245, 262, 262, 286, 286, 292, 292, 295, 295, 347, 347, 371, 371, 374, 374, 396, 396], "q = (1/2, 1/2, 1/2)": [36, 36, 38, 38, 48, 48, 52, 52, 57, 57, 64, 64, 93, 93, 97, 97, 129, 129, 144, 144, 146, 146, 153, 153, 216, 216, 222, 222, 240, 240, 241, 241, 262, 262, 285, 285, 291, 291, 294, 294, 347, 347, 374, 374, 374, 374, 394, 394], "q = (1/2, 0, 0)": [36, 36, 38, 38, 45, 45, 47, 47, 54, 54, 65, 65, 92, 92, 96, 96, 112, 112, 137, 137, 145, 145, 162, 162, 207, 207, 223, 223, 233, 233, 252, 252, 268, 268, 271, 271, 294, 294, 303, 303, 348, 348, 371, 371, 382, 382, 388, 388]}, "dispersion_cm-1": {"(ζ, 0, 0)": {"ζ = 0": [0, 0, 0, 32, 41, 47, 47, 48, 49, 57, 62, 64, 71, 72, 89, 96, 97, 110, 138, 151, 152, 157, 162, 170, 172, 196, 227, 229, 233, 240, 245, 264, 268, 273, 274, 275, 290, 293, 302, 305, 355, 359, 359, 374, 377, 379, 385, 392], "ζ = 1/4*": [21, 21, 35, 37, 44, 46, 47, 47, 55, 62, 65, 65, 75, 85, 90, 95, 97, 113, 138, 146, 148, 153, 161, 167, 184, 205, 222, 231, 234, 235, 247, 260, 269, 270, 272, 273, 291, 294, 302, 304, 350, 351, 369, 372, 379, 381, 385, 390], "ζ = 1/2": [36, 36, 38, 38, 45, 45, 47, 47, 54, 54, 65, 65, 92, 92, 96, 96, 112, 112, 137, 137, 145, 145, 162, 162, 207, 207, 223, 223, 233, 233, 252, 252, 268, 268, 271, 271, 294, 294, 303, 303, 348, 348, 371, 371, 382, 382, 388, 388]}, "(0, ζ, 0)": {"ζ = 0": [0, 0, 0, 32, 41, 47, 47, 48, 49, 57, 62, 64, 71, 72, 89, 96, 97, 113, 141, 151, 152, 152, 157, 171, 172, 192, 227, 229, 233, 240, 245, 260, 264, 269, 273, 275, 293, 293, 302, 313, 350, 355, 359, 359, 374, 382, 385, 408], "ζ = 1/4*": [19, 20, 33, 42, 44, 46, 46, 47, 52, 53, 63, 67, 68, 72, 91, 95, 96, 110, 139, 146, 154, 155, 157, 168, 174, 193, 225, 230, 236, 241, 244, 260, 262, 268, 274, 274, 292, 293, 301, 311, 350, 355, 358, 359, 375, 381, 386, 408], "ζ = 1/2": [28, 29, 33, 38, 43, 44, 45, 47, 47, 62, 68, 72, 73, 77, 91, 94, 98, 104, 138, 140, 156, 157, 159, 164, 176, 193, 223, 231, 235, 244, 248, 253, 263, 267, 272, 274, 291, 294, 299, 310, 350, 355, 357, 359, 375, 380, 388, 409]}, "(0, 0, ζ)": {"ζ = 0": [0, 0, 0, 32, 41, 47, 47, 48, 49, 57, 62, 64, 71, 72, 89, 96, 97, 110, 138, 151, 152, 152, 160, 170, 172, 192, 227, 233, 239, 240, 245, 260, 264, 268, 275, 283, 290, 293, 303, 305, 350, 355, 359, 359, 378, 379, 392, 406], "ζ = 1/4*": [22, 23, 33, 40, 45, 46, 47, 50, 55, 58, 59, 61, 69, 70, 86, 94, 96, 115, 143, 151, 153, 154, 159, 164, 176, 191, 227, 231, 240, 243, 246, 258, 264, 271, 273, 284, 291, 293, 299, 302, 351, 356, 357, 358, 379, 379, 394, 403], "ζ = 1/2": [32, 32, 39, 39, 45, 45, 47, 47, 58, 58, 59, 59, 68, 68, 94, 94, 113, 113, 150, 150, 154, 154, 155, 155, 184, 184, 228, 228, 244, 244, 251, 251, 269, 269, 281, 281, 290, 290, 297, 297, 354, 354, 358, 358, 380, 380, 398, 398]}}, "density_of_states": {"bin_width_cm-1": 25, "percent_of_modes": [0, 14, 11, 8, 3, 6, 7, 3, 3, 10, 7, 9, 2, 3, 6, 7, 1]}, "mean_frequency_cm-1": 190, "mean_frequency_by_element_cm-1": {"Ag": 70, "Zn": 139, "Ge": 206, "S": 259}, "debye_temperature_of_the_mean_frequency_K": 365, "widest_gap_cm-1": 33, "branch_groups": [{"branches": 40, "range_cm-1": [0, 313], "kinetic_energy_percent": {"S": 45, "Ag": 30, "Zn": 15, "Ge": 11}}, {"branches": 8, "range_cm-1": [346, 409], "kinetic_energy_percent": {"S": 77, "Ge": 22}}], "zero_point_energy_meV_per_atom": 35.3, "vibrational_free_energy_meV_per_atom": {"50 K": 34, "100 K": 29, "200 K": 8, "298 K": -23, "600 K": -161, "1000 K": -402}, "vibrational_entropy_J_per_K_mol_atoms": {"50 K": 6.1, "100 K": 13.8, "200 K": 26.1, "298 K": 34.8, "600 K": 51.4, "1000 K": 63.9}, "isochoric_heat_capacity_J_per_K_mol_atoms": {"50 K": 8.2, "100 K": 14.4, "200 K": 20.7, "298 K": 22.8, "600 K": 24.4, "1000 K": 24.7}, "isochoric_specific_heat_at_298_K_J_per_g_K": 0.378, "mean_on_site_force_constant_N_per_m": {"Ag": 48, "Zn": 98, "Ge": 244, "S": 143}, "rms_displacement_along_one_axis_at_298_K_Å": {"Ag": 0.169, "Zn": 0.123, "Ge": 0.098, "S": 0.114}, "rms_displacement_along_one_axis_at_0_K_Å": {"Ag": 0.055, "Zn": 0.05, "Ge": 0.042, "S": 0.053}, "rms_displacement_by_axis_at_298_K_Å": {"Ag": {"a": 0.2, "b": 0.152, "c": 0.15}, "Zn": {"a": 0.12, "b": 0.124, "c": 0.124}, "Ge": {"a": 0.097, "b": 0.101, "c": 0.097}, "S": {"a": 0.119, "b": 0.111, "c": 0.112}}}, "measured": ["Measured on Ag2ZnGeS4 (phase not stated): standard entropy 42.89 J/(K·mol of atoms) (298.15 K, from equilibrium with GeS, Ge and ZnS, extrapolated from about 500 K, EMF of galvanic cells).", "Measured on Ag2ZnGeS4 (phase not stated): standard entropy 336.3 J/(mol K) (298.15 K, from equilibrium with GeS, GeS2 and ZnS, extrapolated from about 500 K, EMF of galvanic cells)."], "ground_state": {"method": "r²SCAN", "program": "dft", "energy_above_hull_meV_per_atom": 13, "magnetic_order": "none"}, "notes_on_the_results": {"notes": ["The zone's boundary is listed only where a wave doubles the cell. The softest mode there has 60% of its kinetic energy on Ag, 20% on S and 11% on Ge, and moves the atoms mostly along a. Ag moves furthest.", "The remaining notes are on the crystal's structure and ground state.", "The crystal lies 13 meV per atom above another structure of this formula, one from the Materials Project in space group I-4."]}, "run_times": {"this_property": ["r²SCAN single point (16 atoms, 128 k-points): 54 s on 4 vCPUs (AMD EPYC).", "r²SCAN single point, 71 runs: from 22 s (16 atoms, 128 k-points) to 61 s (32 atoms, 64 k-points) on 16 vCPUs, summing to 53 min.", "r²SCAN single point, 47 runs: from 18 s (16 atoms, 128 k-points) to 55 s (32 atoms, 64 k-points) on 16 vCPUs (AMD EPYC), summing to 31 min.", "r²SCAN DFPT permittivity and Born charges with their ground state (16 atoms, 72 k-points, 294-point k-mesh for the density and further k-points of its own for the field's response): 2.5 min on 16 vCPUs (AMD EPYC).", "phonopy, phonon spectrum and thermal properties from given force constants (16 atoms): 7 s on 4 vCPUs (Intel Xeon).", "phonopy, phonon density of states from given force constants (16 atoms): 2 s on 4 vCPUs (Intel Xeon).", "phonopy, phonon dispersion from given force constants (16 atoms): 2 s on 4 vCPUs (Intel Xeon).", "Together these used 23 vCPU-hours."]}}